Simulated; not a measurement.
{"material": "amorphous Hf₉₀Ba₁₀ oxide", "nominal_atomic_percent": {"Ba": 3.45, "Hf": 31.03, "O": 65.52}, "how_its_cells_were_made": "The learned potential PET-MAD-S 1.6 cooled 6 melts of about 100 atoms (starting temperature 4200 to 4400 K) at 93 to 98 K/ps, with its pressure corrected to DFT's, to 45% of their starting temperature, and then to 300 K in a few ps. VASP, in r²SCAN+rVV10 without spin, then relaxed each glass's atoms and volume at 0 K. Springs kept the hot anions from pairing. So fast a quench leaves more disorder than a real glass has, and the composition may really crystallise or unmix.", "cell": "Number 6 of 6. One cell's values scatter about the glass's.", "atoms_in_the_cell": {"Ba": 4, "Hf": 31, "O": 66}, "structure": {"method": "A learned potential's quench, last relaxed in r²SCAN+rVV10 by our DFT code.", "cubic_cell_side_angstrom": 11.032, "positions_angstrom": {"Ba": [[2.9, 7.49, 4.34], [5.64, 6.06, 1.05], [10.24, 2.12, 2.1], [10.64, 9.53, 0.37]], "Hf": [[6.68, 6.34, 4.47], [9.07, 8.7, 3.67], [6.92, 5.22, 7.52], [4.11, 6.76, 7.96], [4.26, 1.13, 4.4], [2.95, 2.51, 1.61], [5.05, 10.24, 7.8], [1.84, 5.57, 0.95], [5.46, 1.33, 10.54], [9.33, 0.87, 8.64], [5.78, 9.41, 3.08], [3.83, 4.09, 9.65], [7.84, 3.57, 10.78], [6.43, 2.14, 7.11], [2.17, 9.06, 8.11], [10.91, 9.91, 5.84], [1.56, 10.58, 3.21], [10.92, 6.87, 6.99], [6.74, 2.77, 3.31], [0.96, 4.51, 4.04], [1.12, 1.8, 6.47], [3.34, 9.0, 0.21], [2.09, 0.84, 9.9], [9.81, 6.06, 2.18], [0.31, 3.59, 9.11], [9.41, 3.81, 5.62], [7.06, 9.51, 0.21], [7.38, 10.76, 5.44], [7.68, 8.47, 8.5], [9.41, 6.09, 10.0], [4.0, 4.06, 6.07]], "O": [[10.19, 8.02, 2.26], [1.43, 0.16, 5.36], [2.53, 1.38, 3.3], [3.98, 10.9, 10.74], [7.73, 5.09, 9.35], [3.55, 2.24, 10.56], [10.51, 3.03, 7.31], [9.17, 7.21, 8.17], [1.98, 7.16, 7.12], [10.78, 10.8, 2.59], [0.23, 8.91, 7.59], [3.29, 7.99, 9.4], [1.63, 1.22, 0.8], [3.11, 2.25, 5.87], [3.59, 4.41, 0.91], [8.05, 5.61, 5.85], [1.66, 9.82, 10.0], [6.93, 9.6, 7.05], [5.33, 7.47, 3.42], [6.36, 4.75, 3.41], [10.85, 5.5, 8.56], [3.04, 10.88, 8.08], [5.3, 8.92, 1.1], [5.53, 1.08, 8.61], [7.75, 2.82, 1.62], [5.56, 2.81, 5.27], [6.8, 0.38, 0.54], [3.08, 7.07, 0.95], [1.42, 3.71, 2.14], [7.08, 8.89, 4.6], [0.95, 6.1, 2.78], [4.69, 5.84, 9.66], [8.05, 0.9, 6.97], [8.68, 10.19, 9.43], [1.84, 4.5, 10.15], [3.2, 4.87, 7.74], [0.24, 2.77, 4.89], [8.28, 6.82, 3.36], [5.43, 3.75, 7.85], [4.03, 8.68, 7.01], [5.98, 9.4, 9.47], [5.79, 3.37, 10.62], [8.44, 5.45, 0.8], [9.25, 10.49, 4.81], [7.72, 9.37, 2.13], [4.79, 2.22, 2.65], [10.96, 6.31, 0.31], [2.83, 4.85, 4.69], [10.95, 1.38, 9.77], [5.41, 0.42, 6.16], [6.37, 0.46, 3.79], [9.91, 8.04, 5.5], [1.88, 2.34, 8.41], [6.26, 7.1, 8.01], [10.76, 0.44, 7.19], [9.88, 3.87, 10.43], [9.92, 4.51, 3.48], [7.92, 3.49, 7.04], [0.99, 9.03, 4.38], [8.32, 2.52, 4.5], [11.01, 5.34, 5.69], [5.26, 5.79, 6.06], [7.94, 2.03, 9.53], [8.14, 7.86, 10.51], [2.17, 9.47, 1.7], [4.04, 10.19, 3.83]]}}, "density": {"method": "The volume that VASP's r²SCAN+rVV10 gave after the learned potential's quench.", "known_error": "It was 4% from the measured density (root mean square) in 45 oxide glasses and dense films.", "g_per_cm3": 8.83}, "thermal_conductivity": {"method": "Calculated by the harmonic theory of Allen and Feldman, in r²SCAN+rVV10 without spin, by our plane-wave PAW DFT code. That relaxed the cell's atoms again at its volume, to 0.003 eV/Å, and found its force constants by perturbation theory, at 500 eV and Γ. They were interpolated to 4×4×4 wavevectors, with the long-ranged forces of the Born charges. A mode's diffusivity sums its couplings to the others by the heat flux, and we gave that sum's delta function a Gaussian's standard deviation of 1.1 meV, which is four spacings of the lower half of the modes. The modes have Bose–Einstein statistics, and the structure is frozen at every temperature. Anharmonicity, the long free paths of sound waves, any electrons' heat and a film's interfaces are left out.", "known_error": "It usually reads low, and it failed its check on films. For about 55 bulk oxide glasses at room temperature, it gave a median 0.8 of the measured value, and 0.65 to 1.1 for eight in ten. About a quarter of those were measured as diffusivities, which we multiplied by our own heat capacities. For 19 oxide and nitride films the median was 0.8 too, but that range was 0.5 to 1.6, and it predicted the changes between one laboratory's films no better than assuming none. In–Zn and In–Ga–Zn oxides read 0.45 to 0.75, and no oxide of Hf or Zr could be checked. Other temperatures are nearly unchecked, and the cold values can be much lower still, as Si₃N₄'s was at 100 K.", "at_300_k_w_per_m_k": 0.769, "along_x_y_and_z_at_300_k_w_per_m_k": [0.741, 0.834, 0.732], "by_temperature_w_per_m_k": {"100 K": 0.405, "150 K": 0.541, "200 K": 0.643, "250 K": 0.716, "300 K": 0.769, "400 K": 0.835, "500 K": 0.871, "600 K": 0.893}}, "dielectric_response": {"method": "Perturbation theory in r²SCAN+rVV10 by our DFT code, on a shifted 2×2×2 mesh, with the ions' part from the harmonic modes at Γ. One soft mode can dominate that part in a cell.", "known_error": "These weren't themselves checked against measurements. In 356 oxide cells both constants were a median 2% above those of a method in VASP, whose static constant erred by about 25% against measured oxides. That one was 1.6 to 1.8 times too high for five of nine films with much La or Zr, and only 0.4 to 0.6 of the four highest measured constants, those of Nb₂O₅, SrTa₂O₆, LaLuO₃ and a bismuth borate.", "electronic_dielectric_constant": 4.19, "static_dielectric_constant": 19.4, "mean_born_charges_e": {"Ba": 2.85, "Hf": 4.89, "O": -2.47}}, "run_times": ["r²SCAN+rVV10 relaxation, perturbation theory with a field and Allen–Feldman sums in our DFT code (101 atoms): 830 s on 16 vCPUs (AMD EPYC)."]}